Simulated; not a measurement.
{"formula": "RbAs", "space_group": "P2_12_12_1", "property": "relaxed structure and formation energy", "method": {"name": "r²SCAN+rVV10", "program": "dft", "known_error": "On compounds with a large volume per atom in our tests, it missed measured formation enthalpies by 0.06 eV per atom and volumes by 1.7% on average. Its competing phases and elements may have used one too. Put on one zero, their energies agreed within 0.13 meV per atom in nine of ten, but about one magnetic run in fifty ended in another state."}, "notes": ["A learned potential took the relaxation's first steps, and DFT finished it. No distortion of lower symmetry was looked for, except any that an order of spins or orbitals brings, so the crystal may be unstable against one.", "The hull is built from a list of measured and predicted phases of these elements, in the same method. Most of those were relaxed by a learned potential and then loosely by DFT, which in a few left the potential's cell as it was.", "A label such as Rb1 counts that element's sites, in the structure's order.", "The formation energy is relative to bcc Rb and grey As."], "caution": "Some of these results are doubtful; see the notes after them.", "structure": {"cell": {"a": 6.56, "b": 6.88, "c": 11.98}, "sites": [["Rb", "4a", 0.0959, 0.1122, 0.4153], ["Rb", "4a", 0.1723, 0.3378, 0.78], ["As", "4a", 0.0913, 0.5727, 0.5286], ["As", "4a", 0.1738, 0.1811, 0.1086]], "relaxed_in": "r²SCAN+rVV10", "before_relaxation": {"source": "a measured one from the Crystallography Open Database", "space_group": "P2_12_12_1", "cell": {"a": 6.581, "b": 6.916, "c": 12.047}, "sites": [["Rb", "4a", 0.096, 0.1126, 0.4153], ["Rb", "4a", 0.1708, 0.3447, 0.7826], ["As", "4a", 0.0909, 0.5736, 0.53], ["As", "4a", 0.1716, 0.1812, 0.1073]]}}, "values": {"formation_energy_eV_per_atom": -0.577, "energy_above_hull_meV_per_atom": 0, "cohesive_energy_eV_per_atom": 2.52, "band_gap_eV": 0.92, "gap_is_direct": true, "least_direct_gap_eV": 0.92, "density_g_per_cm3": 3.94, "volume_Å3_per_atom": 33.79, "magnetic_order": "none", "dimensions_of_bonding": 3, "is_polar": false, "nearest_neighbours_Å": {"As–As": 2.48, "Rb–As": 3.4}, "neighbours": {"Rb1": "6 As at 3.42 to 3.74 Å and 1 Rb at 3.65 Å [1 more As at 3.95 Å]", "Rb2": "8 As (5 at 3.40 to 3.55 and 3 at 4.02 to 4.24 Å) and 4 Rb (1 at 3.65, 1 at 3.81 and 2 at 4.18 Å)", "As1": "2 As at 2.48 and 2.51 Å (119° apart) and 6 Rb at 3.40 to 3.61 Å", "As2": "2 As at 2.48 and 2.51 Å (112° apart) and 9 Rb at 3.42 to 4.30 Å"}, "lowest_mixture_of_other_formulas": [{"formula": "Rb5As4", "space_group": "C2/m", "share_of_atoms": 0.643, "formation_energy_eV_per_atom": -0.565, "structure_is_by_analogy": true}, {"formula": "Rb2As3", "space_group": "Fmmm", "share_of_atoms": 0.357, "formation_energy_eV_per_atom": -0.538, "structure_is_from": "the Materials Project"}], "energy_above_that_mixture_meV_per_atom": -22}, "measured": ["Measured at an unlisted temperature: a = 6.581 Å, b = 6.916 Å and c = 12.047 Å (Zeitschrift für Naturforschung B 57, 963, 2002; COD 7222735). The relaxed volume is 1.4% smaller. In the measured cell, the relaxed fractional coordinates put every atom within 0.06 Å of its measured place.", "Measured: volume 34.27 Å³/atom (diffraction)."], "notes_on_the_results": {"notes": ["Another structure of this formula, one built by analogy with a form of RbSb, in space group P2_1/c, is level with the crystal, and has nearly the same volume.", "No moments survive from a start with parallel spins.", "The band gap is direct, at Γ.", "At its size, the gap in r²SCAN+rVV10 is typically 20 to 40% too narrow, by our tests, and can be under half the real one."]}, "run_times": {"relaxation_and_ground_state": ["r²SCAN+rVV10 single point (16 atoms, 18 k-points, spin-polarised): 36 s on 4 vCPUs (AMD EPYC).", "r²SCAN+rVV10 single point (16 atoms, 72 k-points): 15 s on 16 vCPUs (AMD EPYC).", "r²SCAN+rVV10 relaxation (16 atoms, 36 k-points, 6 steps): 22 s on 16 vCPUs (AMD EPYC).", "r²SCAN+rVV10 single point with band energies (16 atoms, 48 k-points, bands at 70 k-points): 32 s on 16 vCPUs (AMD EPYC).", "r²SCAN+rVV10 single point with band energies (16 atoms, 48 k-points, bands at 4 k-points): 30 s on 4 vCPUs (AMD EPYC).", "Together these used 23 vCPU-minutes."]}}